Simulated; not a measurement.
{"formula": "Cd12Ge17B8O58", "space_group": "P-4", "property": "relaxed structure and ground state", "method": {"name": "vdW-DF-cx", "program": "VASP 6.6.1", "in_general": "The crystal is relaxed with density functional theory in VASP, a plane-wave PAW code, using vdW-DF-cx, a nonlocal van der Waals functional, with spin. DFT starts from a learned potential's guess (PET-MAD or PET-OMat) where that lies near the starting structure, and from the starting structure too where the guess goes far. A few collinear magnetic orders are tried wherever a moment survives, and the relaxation keeps the starting symmetry unless such an order lowers it. All this is at 0 K, for perfectly ordered crystals, without zero-point energy, spin–orbit coupling or a Hubbard U. VASP gives the energies, forces and stresses, and our own optimiser moves the atoms and the cell, with the stress corrected for the finite cutoff."}, "values": {"volume_Å3_per_atom": 11.13, "density_g_per_cm3": 5.65, "formation_energy_eV_per_atom": -1.791, "band_gap_eV": 2.04, "least_direct_gap_eV": 2.23, "magnetic_order": "none"}, "structure": {"cell": {"a": 14.973, "c": 4.717}, "sites": [["Cd", "4h", 0.0104, 0.3243, 0.4858], ["Cd", "4h", 0.107, 0.853, 0.4892], ["Cd", "4h", 0.2462, 0.6392, 0.4979], ["Ge", "1a", 0, 0, 0], ["Ge", "4h", 0.104, 0.5138, 1.0018], ["Ge", "4h", 0.1916, 0.2845, 0.0009], ["Ge", "4h", 0.2167, 0.4236, 0.4991], ["Ge", "4h", 0.3555, 0.4631, 0.9925], ["B", "4h", 0.0279, 0.1848, 0.9605], ["B", "4h", 0.1187, 0.7082, 0.974], ["O", "2g", 0, 0.5, 0.186], ["O", "4h", 0.0234, 0.0951, 0.7962], ["O", "4h", 0.0352, 0.1787, 0.2575], ["O", "4h", 0.0511, 0.7678, 0.8482], ["O", "4h", 0.1008, 0.6185, 0.8293], ["O", "4h", 0.1068, 0.2288, 0.8111], ["O", "4h", 0.112, 0.4322, 0.732], ["O", "4h", 0.1219, 0.7071, 0.2752], ["O", "4h", 0.1416, 0.3508, 0.267], ["O", "4h", 0.1871, 0.5214, 0.268], ["O", "4h", 0.2058, 0.7378, 0.8339], ["O", "4h", 0.2584, 0.3301, 0.7285], ["O", "4h", 0.2808, 0.5052, 0.729], ["O", "4h", 0.3128, 0.3931, 0.2618], ["O", "4h", 0.4, 0.5581, 0.1717]], "relaxed_in": "vdW-DF-cx", "starting_structure": "a measured one from the Crystallography Open Database", "before_relaxation": {"space_group": "P-4", "cell": {"a": 14.928, "c": 4.697}, "sites": [["Cd", "4h", 0.0108, 0.3253, 0.4838], ["Cd", "4h", 0.1064, 0.8537, 0.4898], ["Cd", "4h", 0.2461, 0.6383, 0.4972], ["Ge", "1a", 0, 0, 0], ["Ge", "4h", 0.1045, 0.5136, 0.9999], ["Ge", "4h", 0.192, 0.2827, 0.0009], ["Ge", "4h", 0.2168, 0.4223, 0.4981], ["Ge", "4h", 0.3553, 0.4624, 0.9927], ["B", "4h", 0.0276, 0.1849, 0.9626], ["B", "4h", 0.118, 0.7074, 0.9736], ["O", "2g", 0, 0.5, 0.1767], ["O", "4h", 0.0213, 0.0948, 0.7983], ["O", "4h", 0.0342, 0.1784, 0.2575], ["O", "4h", 0.0495, 0.7655, 0.8474], ["O", "4h", 0.1024, 0.6172, 0.8295], ["O", "4h", 0.1074, 0.2267, 0.8151], ["O", "4h", 0.1132, 0.4326, 0.7297], ["O", "4h", 0.1213, 0.706, 0.2741], ["O", "4h", 0.1432, 0.3491, 0.2665], ["O", "4h", 0.1862, 0.5193, 0.2697], ["O", "4h", 0.2052, 0.7373, 0.8346], ["O", "4h", 0.257, 0.3288, 0.7271], ["O", "4h", 0.2814, 0.5031, 0.7265], ["O", "4h", 0.3128, 0.394, 0.2634], ["O", "4h", 0.3988, 0.5584, 0.1622]]}}, "measured": ["The calculation began from the structure of COD 4326212 (Xu et al., Inorganic Chemistry, 2011, doi:10.1021/ic2008254)."], "notes_on_the_results": {"notes": ["Relaxed Cd₁₂Ge₁₇B₈O₅₈: space group P-4, 95 atoms in the primitive cell, 11.13 Å³ per atom, 5.65 g/cm³", "Neighbours: Cd1 has 8 O (7 at 2.25 to 2.55 and 1 at 2.99 Å) [1 more O at 3.43 Å]. Cd2 has 8 O at 2.28 to 2.79 Å. Cd3 has 7 O at 2.25 to 2.70 Å [1 more O at 3.02 Å]. Ge1, Ge2 and Ge3 have 4 O at 1.75 to 1.80 Å [GeO₄ tetrahedron, angles 103 to 123°]. Ge4 has 6 O at 1.88 to 1.92 Å [GeO₆ octahedron, angles 83 to 96°]. Ge5 has 4 O (1 at 1.77, 2 at 1.78 and 1 at 1.79 Å) [GeO₄ tetrahedron, angles 105 to 119°]. B1 and B2 have 4 O at 1.41 to 1.55 Å. O1 has 2 Ge at 1.80 Å (122° apart) and 2 Cd at 2.99 Å. O2, O5 and O6 have 1 B at 1.52 to 1.55 Å, 1 Ge at 1.75 to 1.77 Å (B–O–Ge 116 to 125°) and 2 Cd at 2.30 to 2.70 Å. O3 and O8 have 1 B at 1.41 to 1.42 Å and 3 Cd at 2.26 to 2.46 Å. O4 has 2 B at 1.47 and 1.48 Å (134° apart) and 2 Cd at 2.28 and 2.38 Å. O7, O9, O10, O12 and O13 have 2 Ge at 1.77 to 1.92 Å (119 to 122° apart) and 1 Cd at 2.25 to 2.50 Å. O11 has 1 B at 1.53 Å, 1 Ge at 1.76 Å (B–O–Ge 124°) and 2 Cd at 2.25 and 2.79 Å. O14 has 2 Ge at 1.77 and 1.88 Å (124° apart) and 1 Cd at 2.58 Å. O15 has 2 Ge at 1.78 Å (125° apart). The shortest Cd–B distance is 3.01 Å, Ge–Ge 3.14 Å, Cd–Cd 3.18 Å and Cd–Ge 3.26 Å.", "Formation energy: −1.791 eV per atom, from hcp Cd (space group P6_3/mmc), Ge (space group Fd-3m), α-rhombohedral B (space group R-3m) and O₂ molecules.", "Magnetism: no moments survive from a start with parallel spins.", "Band gap (vdW-DF-cx): 2.04 eV, indirect, from R to Γ. The least direct gap is 2.23 eV, at Γ."]}, "run_times": {"this_calculation": ["The learned potential PET-MAD, first guess at the structure, which DFT may not use (95 atoms): 30 s on 4 vCPUs (Intel Xeon).", "VASP, vdW-DF-cx single point, 2 runs (95 atoms): 12 min (4 k-points, spin-polarised, light settings) and 34 min (20 k-points) on 32 vCPUs (Intel Xeon).", "The learned potential PET-OMat, finite-difference Hessian to precondition DFT's relaxation (95 atoms): 35 s on 4 vCPUs (Intel Xeon).", "VASP, vdW-DF-cx relaxation (95 atoms, 4 k-points, 8 steps): 1.7 h on 32 vCPUs (Intel Xeon).", "VASP, vdW-DF-cx single point with band energies (95 atoms, 12 k-points, bands at 91 k-points): 3.0 h on 32 vCPUs (Intel Xeon).", "Together these used 175 vCPU-hours."]}}